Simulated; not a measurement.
{"formula": "Sc2CoAl3", "space_group": "P6_3/mmc", "property": "orbital make-up of the electronic states", "method": {"name": "r²SCAN, with Löwdin's projections of the states", "program": "our DFT code", "known_error": "In our tests on 61 crystals, our DFT code and VASP agreed within 0.05 eV on a centre and 1 point on a share nine times in ten, but another choice of orbitals often changes a share by 10 to 60% of itself, and typically moves a centre by 0.1 eV, or by 0.3 for an early metal's d and 0.7 for a metal's p."}, "notes": ["Our DFT code projects the states on free atoms' orbitals, made orthogonal by Löwdin's method, and our own script averages over energy, so counts and shares are approximate.", "A shell's centre is the mean energy of the middle 80% of its filled states, over all its element's atoms, and its marks are the means around their 10% and 90% points. Its count includes its share of the bonds, so a formally empty shell has one too.", "Energies are from the Fermi level, and states are counted down to −12 eV, or −17 for Sc 3d and Al 3p. A shell may have gaps between its marks, so its centre is a mean and needn't be a level. Weight in a distant band can pull a mark far out, and the centre too.", "Densities of states are of both spins, and are converged to about 5%, except beside narrow peaks and in dips. Those at the Fermi level are averaged over about 0.1 eV, so beside a steep edge they take in its tail.", "The rest of the states lies in shells that aren't named, such as most elements' outer s, or in no orbital, as between the atoms. Most metals' empty p shells aren't projected on, so their neighbours' counts and shares take in part of that weight.", "The d shell of Sc is wide enough to take in part of the neighbours' states, so its weight in the filled states and at the Fermi level can be too high.", "The remaining notes are on the crystal's structure and ground state.", "r²SCAN can give a metal moments that are too large, or that the real one lacks, and can choose the wrong order."], "values": {"filled_shells": {"Sc 3d": {"electrons_per_atom": 1.8, "centre_eV": -1.67, "lower_mark_eV": -4.6, "upper_mark_eV": -0.3}, "Co 3d": {"electrons_per_atom": 8.0, "centre_eV": -1.63, "lower_mark_eV": -2.8, "upper_mark_eV": -0.7}, "Al 3p": {"electrons_per_atom": 2.5, "centre_eV": -3.13, "lower_mark_eV": -6.9, "upper_mark_eV": -0.8}}, "states_at_the_fermi_level_per_eV_per_atom": 0.23, "mean_states_per_eV_per_atom_in_ranges_from_the_fermi_level": {"−1.5 to 0 eV": 0.84, "−0.3 to 0 eV": 0.57, "0 to 0.3 eV": 0.38, "0 to 1.5 eV": 0.69}, "shares_at_the_fermi_level_percent": {"Sc 3d": 44, "Co 3d": 24, "Al 3p": 22, "the rest": 11}, "states_at_the_fermi_level_per_eV_per_atom_of_its_element": {"Sc 3d": 0.3, "Co 3d": 0.32, "Al 3p": 0.098}}, "structure": {"cell": {"a": 5.268, "c": 8.238}, "sites": [["Sc", "4f", "1/3", "2/3", 0.0564], ["Co", "2a", 0, 0, 0], ["Al", "6h", 0.8358, 0.6716, 0.25]], "relaxed_in": "r²SCAN", "starting_structure": "a calculated one from the Open Quantum Materials Database"}, "ground_state": {"method": "r²SCAN", "program": "our DFT code", "energy_above_hull_meV_per_atom": 0, "magnetic_order": "ferrimagnetic"}, "notes_on_the_results": {"notes": ["Within 1.5 eV of the Fermi level the density of states, per eV and atom and averaged over about 0.1 eV, is highest (1.24) at −1.20 eV. It stays above half of that from −2.63 to −0.48 eV, which reaches beyond those 1.5 eV. Within 1.5 eV of the Fermi level it is lowest (0.21) at +0.05 eV."]}, "run_times": {"this_property": ["Our DFT code, r²SCAN single point with density of states (12 atoms, 320 k-points, 1,800-point k-mesh for the density of states, spin-polarised): 30 s on 16 vCPUs (AMD EPYC)."]}}